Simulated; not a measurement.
{"formula": "Bi3ScS6", "space_group": "R-3", "property": "surface energy and band edges", "of": {"face": "(1 4 -5 0)", "termination": "3 S, with Bi2S at 0.16 Å beneath it as cut"}, "method": {"name": "r²SCAN+rVV10 on a slab, with HSE06 for the band edges that are marked so", "program": "dft", "known_error": "In our tests on ten faces, ionisation energies were on average 0.4 eV off in HSE06 and 0.8 in r²SCAN, and up to 1.1 and 1.7 too low (MgO), and seven faces' affinities 0.3 and 0.4 eV off on average, and up to 0.9 and 1.2; the surface energy is untested."}, "notes": ["The band edges are the crystal's own, and leave out the face's states in the gap.", "The cut breaks 8.5 Bi–S (2.68 to 2.99 Å) and 3.4 Sc–S (2.57 Å) bonds per nm², for the two new faces together.", "The slab is bare and stoichiometric. A learned potential (PET-OMat) chose its cut and starting positions, from which r²SCAN+rVV10 relaxed it, with its middle held. A reconstruction may have been missed.", "The remaining notes are on the crystal's structure and ground state.", "Without spin–orbit coupling, the gap in r²SCAN+rVV10 of a compound of Pb, Bi or Po can be far wider than the real one, as it is in PbTe and Bi₂Te₃.", "With spin–orbit coupling a gap in r²SCAN+rVV10 is usually too narrow, so it needn't be nearer the real one than the gap without."], "caution": "Some of these results are doubtful; see the notes after them.", "structure": {"cell": {"a": 11.742, "c": 13.084}, "sites": [["Bi", "18f", 0.0562, 0.2656, 0.1986], ["Sc", "3a", 0, 0, 0], ["Sc", "3b", 0, 0, 0.5], ["S", "18f", 0.0297, 0.1985, 0.3957], ["S", "18f", 0.0323, 0.1896, 0.8828]], "relaxed_in": "r²SCAN+rVV10", "starting_structure": "a calculated one from the Alexandria database", "slab": {"atoms": 160, "thickness_A": 17.8, "surface_cell": {"a": 13.08, "b": 18.46, "gamma": 76.3}}}, "values": {"surface_energy_J_per_m2": 0.59, "ionisation_energy_eV": 5.71, "electron_affinity_eV": 3.78, "ionisation_energy_hse06_eV": 5.93, "electron_affinity_hse06_eV": 3.58, "gap_at_face_eV": 1.71, "filled_surface_states_above_valence_top_eV": 0.21, "tensile_surface_stress_averaged_over_directions_N_per_m": -0.2, "outer_atoms_move_out_from_slab_middle_A": {"S": {"least": -0.36, "greatest": 0.1}}}, "ground_state": {"method": "r²SCAN+rVV10", "program": "dft", "energy_above_hull_meV_per_atom": 62, "magnetic_order": "none"}, "notes_on_the_results": {"notes": ["Relaxing forms new Bi–S bonds of 2.58 Å in place of severed ones.", "It moves S atoms by up to 2.0 Å, so the values are of a face that has rearranged, and may no longer end as it was cut.", "The values leave out spin–orbit coupling, which takes the crystal's gap from 1.93 to 1.43 eV, and can move both band edges.", "Another cut of this face, which the learned potential puts about as low or lower, wasn't calculated to the end or failed a check."]}, "run_times": {"this_property": ["The learned potential PET-OMat, first guess at the structure, which DFT may not use (20 atoms): 7 s on 4 vCPUs (Intel Xeon).", "The learned potential PET-OMat, screening and relaxations of candidate slabs, 4 runs (at most 128 atoms): from 99 s (1 face) to 9.6 min (14 faces) on 16 vCPUs, summing to 15 min.", "r²SCAN+rVV10 relaxation in a fixed cell (40 atoms, 4 k-points, cell with vacuum, 6 steps): 98 s on 4 vCPUs (Intel Xeon 6975P-C).", "r²SCAN+rVV10 relaxation in a fixed cell, 7 runs (cell with vacuum): from 58 s (60 atoms, 4 k-points, 6 steps) to 5.0 min (160 atoms, 2 k-points, 9 steps) on 16 vCPUs (AMD EPYC), summing to 18 min.", "r²SCAN+rVV10 single point, 4 runs: from 9 s (20 atoms, 30 k-points) to 24 s (40 atoms, 6 k-points, cell with vacuum) on 4 vCPUs, summing to 64 s.", "r²SCAN+rVV10 single point, 16 runs: from 16 s (40 atoms, 4 k-points, cell with vacuum) to 4.1 min (160 atoms, 4 k-points, cell with vacuum) on 16 vCPUs (AMD EPYC), summing to 25 min.", "r²SCAN+rVV10 single point with band energies, 4 runs (cell with vacuum): from 63 s (60 atoms, 6 k-points, bands at 17 k-points) to 5.7 min (160 atoms, 4 k-points, bands at 10 k-points) on 16 vCPUs (AMD EPYC), summing to 16 min.", "r²SCAN+rVV10 single point with band energies (20 atoms, 3×3×3 k-mesh, bands at 1 k-point): 11 s on 4 vCPUs (AMD EPYC).", "HSE06 single point with band energies (20 atoms, 3×3×3 k-mesh, bands at 3 k-points): 39 s on 16 vCPUs (AMD EPYC).", "HSE06 single point (40 atoms, 4 k-points, cell with vacuum): 14 min on 16 vCPUs (AMD EPYC).", "HSE06 single point, 2 runs (100 atoms, cell with vacuum): 9.9 min (1 k-point) and 2.6 h (2 k-points) on 32 vCPUs.", "Together these used 113 vCPU-hours.", "These runs were for 6 cuts of its faces together."]}}